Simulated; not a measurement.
{"formula": "BaLaAs2S6", "space_group": "P2_1/c", "property": "relaxed structure and formation energy", "method": {"name": "r²SCAN+rVV10", "program": "dft"}, "notes": ["A learned potential took the relaxation's first steps, and DFT finished it. No distortion of lower symmetry was looked for, except any that an order of spins or orbitals brings, so the crystal may be unstable against one.", "The hull is built from a list of measured and predicted phases of these elements, in the same method. Most of those were relaxed by a learned potential and then loosely by DFT, which in a few left the potential's cell as it was.", "A label such as As1 counts that element's sites, in the structure's order.", "Our list of phases has no other structure of this formula, so none was compared.", "The gap in r²SCAN+rVV10 is typically 20 to 30% too narrow, by our tests."], "structure": {"cell": {"a": 4.368, "b": 14.414, "c": 15.659, "beta": 93.63}, "sites": [["Ba", "4e", 0.2338, 0.1939, 0.1816], ["La", "4e", 0.2881, 0.1303, 0.9064], ["As", "4e", 0.3423, 0.5431, 0.8042], ["As", "4e", 0.3821, 0.6402, 0.0142], ["S", "4e", 0.1578, 0.0106, 0.0536], ["S", "4e", 0.2394, 0.1685, 0.3869], ["S", "4e", 0.2466, 0.6757, 0.7229], ["S", "4e", 0.2662, 0.7108, 0.4712], ["S", "4e", 0.2942, 0.0989, 0.5949], ["S", "4e", 0.3291, 0.5226, 0.2835]], "relaxed_in": "r²SCAN+rVV10", "before_relaxation": {"source": "a guess, made by putting other elements into another crystal's structure, and relaxing or resizing it with learned potentials", "space_group": "P2_1/c", "cell": {"a": 4.419, "b": 14.637, "c": 15.668, "beta": 93.71}, "sites": [["Ba", "4e", 0.224, 0.1907, 0.1842], ["La", "4e", 0.2806, 0.1293, 0.9066], ["As", "4e", 0.3517, 0.5469, 0.8034], ["As", "4e", 0.3935, 0.6449, 0.0106], ["S", "4e", 0.1586, 0.0102, 0.053], ["S", "4e", 0.234, 0.1714, 0.3895], ["S", "4e", 0.2528, 0.6759, 0.7212], ["S", "4e", 0.2804, 0.7086, 0.4684], ["S", "4e", 0.2867, 0.1039, 0.5979], ["S", "4e", 0.3315, 0.5221, 0.2844]]}}, "values": {"formation_energy_eV_per_atom": -1.3, "energy_above_hull_meV_per_atom": 0, "cohesive_energy_eV_per_atom": 4.4, "band_gap_eV": 1.83, "gap_is_direct": false, "least_direct_gap_eV": 2.26, "density_g_per_cm3": 4.17, "volume_Å3_per_atom": 24.6, "magnetic_order": "none", "dimensions_of_bonding": 3, "is_polar": false, "nearest_neighbours_Å": {"S–S": 2.12, "As–S": 2.23, "La–S": 2.89, "Ba–S": 3.15}, "neighbours": {"Ba": "9 S at 3.15 to 3.55 Å", "La": "9 S at 2.89 to 3.39 Å", "As1 and As2": "3 S at 2.23 to 2.36 Å [AsS₃ trigonal pyramid]", "S1": "1 S at 2.12 Å, 3 La (1 at 2.91, 1 at 2.96 and 1 at 3.19 Å) and 1 Ba at 3.32 Å", "S2": "1 As at 2.23 Å, 1 La at 2.92 Å and 1 Ba at 3.23 Å", "S3": "1 As at 2.32 Å, 2 La at 3.03 and 3.06 Å and 2 Ba at 3.24 and 3.25 Å", "S4": "1 As at 2.30 Å, 2 La at 2.89 and 3.39 Å and 2 Ba at 3.15 and 3.35 Å", "S5": "2 As at 2.31 and 2.36 Å (100° apart) and 1 Ba at 3.30 Å", "S6": "1 As at 2.26 Å, 1 La at 2.94 Å and 2 Ba at 3.15 and 3.55 Å"}, "shortest_distances_of_other_pairs_Å": {"La–As": 3.79, "Ba–As": 3.93}, "lowest_mixture_of_other_formulas": [{"formula": "BaAs2S4", "space_group": "P2_1/c", "share_of_atoms": 0.7, "formation_energy_eV_per_atom": -0.904, "structure_is_by_analogy": true}, {"formula": "LaS2", "space_group": "Pnma", "share_of_atoms": 0.3, "formation_energy_eV_per_atom": -2.184, "structure_is_from": "the Materials Project"}], "energy_above_that_mixture_meV_per_atom": -13}, "notes_on_the_results": {"notes": ["Its formula gives only the ratio of its atoms. Judged by their distances, some form S2 groups.", "Through its 9 S, Ba shares faces with 2 Ba and 2 La, edges with 2 La and 2 As, and corners with 4 La and 5 As. Through its 9 S, La shares faces with 2 Ba and 2 La, edges with 2 Ba, 2 La and 2 As, and corners with 4 Ba and 2 As. Through its 3 S, As1 shares edges with 1 Ba and 1 La, and corners with 3 Ba, 1 La and 1 As (As–S–As 100°). Through its 3 S, As2 shares edges with 1 Ba and 1 La, and corners with 2 Ba, 1 La and 1 As (As–S–As 100°).", "The formation energy is relative to bcc Ba, double hcp La, grey As and orthorhombic S₈.", "The relaxed crystal is itself among the listed phases, one built by analogy with a form of BaLaBi₂S₆.", "No moments survive from a start with parallel spins.", "The band gap is indirect, from a point near k = (0.49, 0, 0.25) to the zone-boundary point k = (0, 0.5, 0). The least direct gap lies at a point near k = (0.49, 0, 0.31). Here k is in the reciprocal axes of the conventional cell."], "on_the_method": {"known_error": "On compounds with a large volume per atom in our tests, it missed measured formation enthalpies by 0.06 eV per atom and volumes by 1.7% on average. Its competing phases and elements may have used any of our builds. Put on one zero, their energies agreed within 0.13 meV per atom in nine of ten, but about one magnetic run in fifty ended in another state."}}, "run_times": {"relaxation_and_ground_state": ["The learned potential PET-MAD, first guess at the structure, which DFT may not use (40 atoms): 15 s on 4 vCPUs (Intel Xeon).", "r²SCAN+rVV10 single point, 2 runs (40 atoms): 20 s (40 k-points) and 22 s (10 k-points, spin-polarised) on 16 vCPUs (AMD EPYC).", "r²SCAN+rVV10 relaxation (40 atoms, 10 k-points, 7 steps): 25 s on 16 vCPUs (AMD EPYC).", "r²SCAN+rVV10 single point with band energies, 4 runs (40 atoms, 12 k-points): from 14 s (bands at 10 k-points) to 42 s (bands at 44 k-points) on 16 vCPUs (AMD EPYC), summing to 1.8 min.", "Together these used 48 vCPU-minutes."]}}